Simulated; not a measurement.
{"formula": "BaIr2In8", "space_group": "C2/m", "property": "electric field gradients and quadrupole couplings", "method": {"name": "r²SCAN", "program": "dft", "known_error": "These runs use's own PAW data, which differ from the ground state's."}, "notes": ["The gradients are for atoms at rest. Vzz is the tensor's principal value of largest size. A coupling is the size of eQVzz/h, for the isotope's tabulated quadrupole moment Q (Stone, IAEA, INDC(NDS)-0833, 2021). A site's number counts its element's sites in the structure's order.", "Spin–orbit coupling is left out, which can move the gradients at and beside Ir and In. In our tests it moved some heavy elements' by next to nothing, and Bi's in Bi₂Se₃ by over half."], "caution": "Some of these results are doubtful; see the notes after them.", "structure": {"cell": {"a": 9.249, "b": 11.631, "c": 5.26, "beta": 101.52}, "sites": [["Ba", "2a", 0, 0, 0], ["Ir", "4h", 0, 0.2895, 0.5], ["In", "4g", 0, 0.2909, 0], ["In", "4i", 0.3923, 0, 0.2365], ["In", "8j", 0.2207, 0.1298, 0.5915]], "relaxed_in": "r²SCAN", "starting_structure": "a calculated one from the Alexandria database"}, "values": {"sites": {"Ba": {"Vzz_1e21_V_per_m2": -4.56, "asymmetry": 0.0, "isotope": "137Ba", "quadrupole_coupling_size_MHz": 26.0, "highest_NQR_line_MHz": 13.0}, "Ir": {"Vzz_1e21_V_per_m2": -2.39, "asymmetry": 0.7, "Vzz_axis": "at 24° to its shortest bond (to In)", "isotope": "191Ir", "quadrupole_coupling_size_MHz": 47.2, "highest_NQR_line_MHz": 25.4}, "In1": {"Vzz_1e21_V_per_m2": -31.5, "asymmetry": 0.28, "isotope": "115In", "quadrupole_coupling_size_MHz": 589, "highest_NQR_line_MHz": 97.5}, "In2": {"Vzz_1e21_V_per_m2": -9.94, "asymmetry": 0.93, "isotope": "115In", "quadrupole_coupling_size_MHz": 186, "highest_NQR_line_MHz": 28.7}, "In3": {"Vzz_1e21_V_per_m2": 19.4, "asymmetry": 0.41, "isotope": "115In", "quadrupole_coupling_size_MHz": 362, "highest_NQR_line_MHz": 59.5}}}, "ground_state": {"method": "r²SCAN", "program": "dft", "energy_above_hull_meV_per_atom": 108, "magnetic_order": "none"}, "notes_on_the_results": {"notes": ["At Ir, a coarser mesh of k-points changes the gradient by 8%.", "By Löwdin's projections in the DFT code, Ir's d orbitals hold 8.21 electrons, and dxy + dx²−y² − (dxz + dyz)/2 − dz² is +0.10, with z along the axis of Vzz. These counts move charge from anions to cations, so they compare only between sites with like neighbours, and to about 0.03 electron. A positive imbalance makes Vzz more positive, but uneven p orbitals, which aren't counted, often outweigh it.", "The gradient at Ir is less sure than the known error says.", "At Ba, In1, In2 and In3, a coarser mesh of k-points may change the gradient by up to a quarter, or by 0.04 × 10²¹ V/m² where it is small.", "Where the asymmetry is near 1, Vzz's sign and axis say little.", "The remaining notes are on the crystal's structure and ground state.", "Another structure of this formula, one built by analogy with a form of SrIr₂In₈, in space group Pbam, lies 104 meV per atom below the crystal."]}, "run_times": {"this_property": ["r²SCAN single point with electric field gradients (11 atoms, 720 k-points): 1.7 min on 4 vCPUs (Intel Xeon).", "r²SCAN single point with electric field gradients on a coarser k-mesh as a check (11 atoms, 360 k-points): 55 s on 4 vCPUs (Intel Xeon).", "r²SCAN single point (11 atoms, 360 k-points): 34 s on 16 vCPUs (Intel Xeon).", "Together these used 19 vCPU-minutes."]}}